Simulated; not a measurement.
{"series": "A molecule breaks one of its bonds on a bare surface (the surface: bare θ-TaN(0001), ending in Ta)", "what_changes": "the etchant", "about": "These values are gathered from the members' own records, and the series may have further members that aren't given here. A pair of members is compared in the methods that have both. The methods disagree on it if two put it in opposite orders, each by more than any stated margin, and it's otherwise too close to tell if one is within that margin. Signs are counted likewise. A percentage is null where the mean size is within the margin. Agreement between methods doesn't show that they're right.", "quantities": [{"quantity": "the barrier from the lowest earlier minimum on the surface to the saddle, in eV", "methods_and_checks": ["Plane-wave PAW DFT on slabs in the DFT code, with no zero-point terms. A learned potential proposed the structures, r²SCAN+rVV10 converged them, and any other method is a single point on those. This sort of step hasn't been checked against measurements. Where 17 saddles from the same search were set against experiments, mostly for small molecules on silicon and metals, r²SCAN+rVV10's energy from the gas was off by 0.38 eV on average (70% of their mean size), and too low in 16. In a related check of 14 measured bonds of H, O, Cl and I atoms to metals, r²SCAN+rVV10 overbound by a mean 12% (28% in the four with a halogen), where RPBE erred by 5%. RPBE has no dispersion term, so can put a state that dispersion binds, as it does a large adsorbed molecule, far too high. The methods' agreement is therefore also counted without it."], "members": [{"member": "CCl₄", "note": "A path with no barrier was found."}, {"member": "CF₄", "note": "Its own record lists a doubt.", "r²SCAN+rVV10": 0.91, "rev-vdW-DF2": 1.0, "RPBE": 1.35}, {"member": "CHF₃", "note": "Its own record lists a doubt.", "r²SCAN+rVV10": 0.64, "rev-vdW-DF2": 0.7, "RPBE": 0.92}, {"member": "CH₃Cl", "note": "Its own record lists a doubt. Its path leads to CH₃ (on 3 Ta) + Cl (on 3 Ta), in a form 0.60 eV above the lowest product found in r²SCAN+rVV10. The barrier to that one wasn't calculated.", "r²SCAN+rVV10": 0.03, "rev-vdW-DF2": 0.02, "RPBE": 0.09}, {"member": "CH₃F", "note": "Its own record lists a doubt.", "r²SCAN+rVV10": 0.46, "rev-vdW-DF2": 0.54, "RPBE": 0.69}, {"member": "ClF₃", "note": "A path with no barrier was found."}, {"member": "Cl₂", "note": "A path with no barrier was found."}, {"member": "HBr", "note": "A path with no barrier was found."}, {"member": "HCl", "note": "A path with no barrier was found."}, {"member": "HF", "note": "A path with no barrier was found."}, {"member": "NF₃", "note": "Its own record lists a doubt.", "r²SCAN+rVV10": 0.03, "rev-vdW-DF2": -0.02, "RPBE": 0.01}, {"member": "O₂", "note": "A path with no barrier was found."}, {"member": "O₃", "note": "A path with no barrier was found."}, {"member": "SF₆", "note": "Its own record lists a doubt. Its path leads to 3 F (each on 1 Ta) + SF₃ (near the surface, with no covalent bond to it), in a form 11.12 eV above the lowest product found in r²SCAN+rVV10 (one with other fragments). The barrier to that one wasn't calculated.", "r²SCAN+rVV10": 0.12, "rev-vdW-DF2": -0.02, "RPBE": 0.21}, {"member": "XeF₂", "note": "A path with no barrier was found."}], "agreement": {"margin": 0.03, "all methods but RPBE": {"on_each_member's_sign": {"agree": 3, "disagree": 0, "too_close_to_tell": 3}, "on_each_pair's_order": {"agree": 12, "disagree": 1, "too_close_to_tell": 2}}, "all methods": {"on_each_member's_sign": {"agree": 3, "disagree": 0, "too_close_to_tell": 3}, "on_each_pair's_order": {"agree": 12, "disagree": 1, "too_close_to_tell": 2}}, "rev-vdW-DF2 against r²SCAN+rVV10": {"on_each_member's_sign": {"agree": 3, "disagree": 0, "too_close_to_tell": 3}, "on_each_pair's_order": {"agree": 12, "disagree": 1, "too_close_to_tell": 2}, "mean_difference": 0.005, "mean_absolute_difference_as_percent_of_the_mean_size": 19.6, "mean_absolute_difference_in_changes_between_members_as_percent_of_their_mean_size": 24.5}, "RPBE against r²SCAN+rVV10": {"on_each_member's_sign": {"agree": 4, "disagree": 0, "too_close_to_tell": 2}, "on_each_pair's_order": {"agree": 14, "disagree": 0, "too_close_to_tell": 1}, "mean_difference": 0.18, "mean_absolute_difference_as_percent_of_the_mean_size": 51.1, "mean_absolute_difference_in_changes_between_members_as_percent_of_their_mean_size": 47.2}}}, {"quantity": "the largest rise on the whole way from the reactants to the products, any desorption included, in eV", "methods_and_checks": ["Plane-wave PAW DFT on slabs in the DFT code, with no zero-point terms. A learned potential proposed the structures, r²SCAN+rVV10 converged them, and any other method is a single point on those. This sort of step hasn't been checked against measurements. Where 17 saddles from the same search were set against experiments, mostly for small molecules on silicon and metals, r²SCAN+rVV10's energy from the gas was off by 0.38 eV on average (70% of their mean size), and too low in 16. In a related check of 14 measured bonds of H, O, Cl and I atoms to metals, r²SCAN+rVV10 overbound by a mean 12% (28% in the four with a halogen), where RPBE erred by 5%. RPBE has no dispersion term, so can put a state that dispersion binds, as it does a large adsorbed molecule, far too high. The methods' agreement is therefore also counted without it."], "members": [{"member": "CCl₄", "note": "No saddle was found. Its own record lists a doubt.", "r²SCAN+rVV10": 0.0}, {"member": "CF₄", "note": "Its own record lists a doubt.", "r²SCAN+rVV10": 0.91, "rev-vdW-DF2": 1.0, "RPBE": 1.47}, {"member": "CHF₃", "note": "Its own record lists a doubt.", "r²SCAN+rVV10": 0.64, "rev-vdW-DF2": 0.7, "RPBE": 1.19}, {"member": "CH₃Cl", "note": "Its own record lists a doubt. Its path leads to CH₃ (on 3 Ta) + Cl (on 3 Ta), in a form 0.60 eV above the lowest product found in r²SCAN+rVV10. The barrier to that one wasn't calculated.", "r²SCAN+rVV10": 0.03, "rev-vdW-DF2": 0.02, "RPBE": 0.09}, {"member": "CH₃F", "note": "Its own record lists a doubt.", "r²SCAN+rVV10": 0.46, "rev-vdW-DF2": 0.54, "RPBE": 0.78}, {"member": "ClF₃", "note": "No saddle was found. Its own record lists a doubt.", "r²SCAN+rVV10": 0.0}, {"member": "Cl₂", "note": "No saddle was found. Its own record lists a doubt.", "r²SCAN+rVV10": 0.0}, {"member": "HBr", "note": "No saddle was found. Its own record lists a doubt.", "r²SCAN+rVV10": 0.0}, {"member": "HCl", "note": "No saddle was found. Its own record lists a doubt.", "r²SCAN+rVV10": 0.0}, {"member": "HF", "note": "No saddle was found. Its own record lists a doubt.", "r²SCAN+rVV10": 0.0}, {"member": "NF₃", "note": "Its own record lists a doubt.", "r²SCAN+rVV10": 0.03, "rev-vdW-DF2": 0.0, "RPBE": 0.2}, {"member": "O₂", "note": "No saddle was found. Its own record lists a doubt.", "r²SCAN+rVV10": 0.0}, {"member": "O₃", "note": "No saddle was found. Its own record lists a doubt.", "r²SCAN+rVV10": 0.0}, {"member": "SF₆", "note": "Its own record lists a doubt. Its path leads to 3 F (each on 1 Ta) + SF₃ (near the surface, with no covalent bond to it), in a form 11.12 eV above the lowest product found in r²SCAN+rVV10 (one with other fragments). The barrier to that one wasn't calculated.", "r²SCAN+rVV10": 0.12, "rev-vdW-DF2": 0.0, "RPBE": 0.37}, {"member": "XeF₂", "note": "No saddle was found. Its own record lists a doubt.", "r²SCAN+rVV10": 0.0}], "agreement": {"margin": 0.03, "all methods but RPBE": {"on_each_member's_sign": {"agree": 3, "disagree": 0, "too_close_to_tell": 3}, "on_each_pair's_order": {"agree": 12, "disagree": 0, "too_close_to_tell": 3}}, "all methods": {"on_each_member's_sign": {"agree": 3, "disagree": 0, "too_close_to_tell": 3}, "on_each_pair's_order": {"agree": 12, "disagree": 0, "too_close_to_tell": 3}}, "rev-vdW-DF2 against r²SCAN+rVV10": {"on_each_member's_sign": {"agree": 3, "disagree": 0, "too_close_to_tell": 3}, "on_each_pair's_order": {"agree": 12, "disagree": 0, "too_close_to_tell": 3}, "mean_difference": 0.0117, "mean_absolute_difference_as_percent_of_the_mean_size": 17.8, "mean_absolute_difference_in_changes_between_members_as_percent_of_their_mean_size": 22.1}, "RPBE against r²SCAN+rVV10": {"on_each_member's_sign": {"agree": 4, "disagree": 0, "too_close_to_tell": 2}, "on_each_pair's_order": {"agree": 14, "disagree": 0, "too_close_to_tell": 1}, "mean_difference": 0.318, "mean_absolute_difference_as_percent_of_the_mean_size": 87.2, "mean_absolute_difference_in_changes_between_members_as_percent_of_their_mean_size": 56.5}}}, {"quantity": "the saddle's energy from the gas, in eV", "methods_and_checks": ["Plane-wave PAW DFT on slabs in the DFT code, with no zero-point terms. A learned potential proposed the structures, r²SCAN+rVV10 converged them, and any other method is a single point on those. This sort of step hasn't been checked against measurements. Where 17 saddles from the same search were set against experiments, mostly for small molecules on silicon and metals, r²SCAN+rVV10's energy from the gas was off by 0.38 eV on average (70% of their mean size), and too low in 16. In a related check of 14 measured bonds of H, O, Cl and I atoms to metals, r²SCAN+rVV10 overbound by a mean 12% (28% in the four with a halogen), where RPBE erred by 5%. RPBE has no dispersion term, so can put a state that dispersion binds, as it does a large adsorbed molecule, far too high. The methods' agreement is therefore also counted without it."], "members": [{"member": "CCl₄", "note": "A path with no barrier was found."}, {"member": "CF₄", "note": "Its own record lists a doubt.", "r²SCAN+rVV10": 0.71, "rev-vdW-DF2": 0.88, "RPBE": 1.47}, {"member": "CHF₃", "note": "Its own record lists a doubt.", "r²SCAN+rVV10": 0.39, "rev-vdW-DF2": 0.59, "RPBE": 1.19}, {"member": "CH₃Cl", "note": "Its own record lists a doubt. Its path leads to CH₃ (on 3 Ta) + Cl (on 3 Ta), in a form 0.60 eV above the lowest product found in r²SCAN+rVV10. The barrier to that one wasn't calculated.", "r²SCAN+rVV10": -1.1, "rev-vdW-DF2": -0.93, "RPBE": -0.14}, {"member": "CH₃F", "note": "Its own record lists a doubt.", "r²SCAN+rVV10": -0.07, "rev-vdW-DF2": 0.16, "RPBE": 0.78}, {"member": "ClF₃", "note": "A path with no barrier was found."}, {"member": "Cl₂", "note": "A path with no barrier was found."}, {"member": "HBr", "note": "A path with no barrier was found."}, {"member": "HCl", "note": "A path with no barrier was found."}, {"member": "HF", "note": "A path with no barrier was found."}, {"member": "NF₃", "note": "Its own record lists a doubt.", "r²SCAN+rVV10": -0.52, "rev-vdW-DF2": -0.41, "RPBE": 0.2}, {"member": "O₂", "note": "A path with no barrier was found."}, {"member": "O₃", "note": "A path with no barrier was found."}, {"member": "SF₆", "note": "Its own record lists a doubt. Its path leads to 3 F (each on 1 Ta) + SF₃ (near the surface, with no covalent bond to it), in a form 11.12 eV above the lowest product found in r²SCAN+rVV10 (one with other fragments). The barrier to that one wasn't calculated.", "r²SCAN+rVV10": -0.12, "rev-vdW-DF2": -0.19, "RPBE": 0.37}, {"member": "XeF₂", "note": "A path with no barrier was found."}], "agreement": {"margin": 0.03, "all methods but RPBE": {"on_each_member's_sign": {"agree": 5, "disagree": 1}, "on_each_pair's_order": {"agree": 15, "disagree": 0}}, "all methods": {"on_each_member's_sign": {"agree": 3, "disagree": 3}, "on_each_pair's_order": {"agree": 15, "disagree": 0}}, "rev-vdW-DF2 against r²SCAN+rVV10": {"on_each_member's_sign": {"agree": 5, "disagree": 1}, "on_each_pair's_order": {"agree": 15, "disagree": 0}, "mean_difference": 0.135, "mean_absolute_difference_as_percent_of_the_mean_size": 32.6, "mean_absolute_difference_in_changes_between_members_as_percent_of_their_mean_size": 15.0}, "RPBE against r²SCAN+rVV10": {"on_each_member's_sign": {"agree": 3, "disagree": 3}, "on_each_pair's_order": {"agree": 15, "disagree": 0}, "mean_difference": 0.763, "mean_absolute_difference_as_percent_of_the_mean_size": 157.4, "mean_absolute_difference_in_changes_between_members_as_percent_of_their_mean_size": 23.5}}}, {"quantity": "the reaction energy, in eV", "methods_and_checks": ["Plane-wave PAW DFT on slabs in the DFT code, with no zero-point terms. A learned potential proposed the structures, r²SCAN+rVV10 converged them, and any other method is a single point on those. This sort of step hasn't been checked against measurements. Where 17 saddles from the same search were set against experiments, mostly for small molecules on silicon and metals, r²SCAN+rVV10's energy from the gas was off by 0.38 eV on average (70% of their mean size), and too low in 16. In a related check of 14 measured bonds of H, O, Cl and I atoms to metals, r²SCAN+rVV10 overbound by a mean 12% (28% in the four with a halogen), where RPBE erred by 5%. RPBE has no dispersion term, so can put a state that dispersion binds, as it does a large adsorbed molecule, far too high. The methods' agreement is therefore also counted without it. A member's note names its product. In a plain one just one of the gas's bonds has parted, no halogen has taken the site of one of the surface's anions, and no two of those have bonded. A product that has reacted further can lie far lower, and so doesn't compare with plain ones."], "members": [{"member": "CCl₄", "note": "Its own record lists a doubt. The value isn't for a plain product, since three of the gas's bonds have parted. A separate search gave no usable product with just one of the gas's bonds parted. Its path ends as CCl (on 3 Ta) + 3 Cl (each on 3 Ta).", "r²SCAN+rVV10": -12.22, "rev-vdW-DF2": -11.12, "RPBE": -9.09}, {"member": "CF₄", "note": "Its own record lists a doubt. Its path ends as CF₃ (on 3 Ta) + F (on 3 Ta). At another site the product's fragments didn't hold, but parted further as DFT relaxed them, for a reaction energy of -9.05 eV in r²SCAN+rVV10.", "r²SCAN+rVV10": -3.35, "rev-vdW-DF2": -2.86, "RPBE": -1.75}, {"member": "CHF₃", "note": "Its own record lists a doubt. Its path ends as CF (on 3 Ta) + F (on 1 Ta) + F (on 3 Ta) + H (on 1 Ta), where that H hasn't left its own atom, but only leans on the surface. That has reacted further, for -5.43 eV in r²SCAN+rVV10, and the value is to the lowest product found that hasn't. The lowest product found with no other bond of the gas parted is CHF₂ (on 3 Ta) + F (on 3 Ta).", "r²SCAN+rVV10": -3.56, "rev-vdW-DF2": -2.97, "RPBE": -1.88}, {"member": "CH₃Cl", "note": "Its own record lists a doubt. Its path ends as CH₃ (on 3 Ta) + Cl (on 3 Ta). It's to the lowest product found, which is at another bond or site than the path. The path's own is -4.67 eV in r²SCAN+rVV10. The lowest product found with no other bond of the gas parted is another form of CH₃ (on 3 Ta) + Cl (on 3 Ta).", "r²SCAN+rVV10": -5.27, "rev-vdW-DF2": -4.66, "RPBE": -3.57}, {"member": "CH₃F", "note": "Its own record lists a doubt. Its path ends as CH₃ (on 3 Ta) + F (on 3 Ta). It's to the lowest product found, which is at another bond or site than the path. The path's own is -4.89 eV in r²SCAN+rVV10. The lowest product found with no other bond of the gas parted is another form of CH₃ (on 3 Ta) + F (on 3 Ta).", "r²SCAN+rVV10": -4.98, "rev-vdW-DF2": -4.34, "RPBE": -3.39}, {"member": "ClF₃", "note": "Its own record lists a doubt. The value isn't for a plain product, since three of the gas's bonds have parted. A separate search gave no usable product with just one of the gas's bonds parted. Its path ends as Cl (on 3 Ta) + 3 F (each on 3 Ta).", "r²SCAN+rVV10": -17.33, "rev-vdW-DF2": -15.64, "RPBE": -13.99}, {"member": "Cl₂", "note": "Its own record lists a doubt. Its path ends as 2 Cl (each on 3 Ta). It's to the lowest product found, which is at another bond or site than the path. The path's own is -7.59 eV in r²SCAN+rVV10. The lowest product found is another form of 2 Cl (each on 3 Ta).", "r²SCAN+rVV10": -7.9, "rev-vdW-DF2": -7.16, "RPBE": -6.07}, {"member": "HBr", "note": "Its own record lists a doubt. Its path ends as Br (on 3 Ta) + H (on 3 Ta). It's to the lowest product found, which is at another bond or site than the path. The path's own is -4.31 eV in r²SCAN+rVV10. The lowest product found is another form of Br (on 3 Ta) + H (on 3 Ta).", "r²SCAN+rVV10": -4.63, "rev-vdW-DF2": -4.16, "RPBE": -3.46}, {"member": "HCl", "note": "Its own record lists a doubt. Its path ends as Cl (on 3 Ta) + H (on 3 Ta). It's to the lowest product found, which is at another bond or site than the path. The path's own is -4.38 eV in r²SCAN+rVV10. The lowest product found is another form of Cl (on 3 Ta) + H (on 3 Ta).", "r²SCAN+rVV10": -4.52, "rev-vdW-DF2": -4.04, "RPBE": -3.33}, {"member": "HF", "note": "Its own record lists a doubt. Its path ends as F (on 3 Ta) + H (on 3 Ta). It's to the lowest product found, which is at another bond or site than the path. The path's own is -3.80 eV in r²SCAN+rVV10. The lowest product found is another form of F (on 3 Ta) + H (on 3 Ta).", "r²SCAN+rVV10": -3.95, "rev-vdW-DF2": -3.43, "RPBE": -2.85}, {"member": "NF₃", "note": "Its own record lists a doubt. The value isn't for a plain product, since two of the gas's bonds have parted. A separate search gave no usable product with just one of the gas's bonds parted. Its path ends as 2 F (each on 3 Ta) + NF (on 3 Ta).", "r²SCAN+rVV10": -12.23, "rev-vdW-DF2": -11.25, "RPBE": -9.88}, {"member": "O₂", "note": "Its own record lists a doubt. Its path ends as 2 O (each on 3 Ta).", "r²SCAN+rVV10": -11.58, "rev-vdW-DF2": -11.05, "RPBE": -9.92}, {"member": "O₃", "note": "Its own record lists a doubt. The value isn't for a plain product, since two of the gas's bonds have parted. Its path ends as O (on 3 Ta) + O₂ (near the surface, with no covalent bond to it). It's to the lowest product found, which has other fragments than the path's end. The path's own is -7.76 eV in r²SCAN+rVV10. The lowest product found in which two of the gas's bonds have parted is 3 O (each on 3 Ta). The lowest product found with just one bond parted gives -7.76 eV in r²SCAN+rVV10, but has its O₂ on end or unbound.", "r²SCAN+rVV10": -19.0, "rev-vdW-DF2": -17.72, "RPBE": -16.18}, {"member": "SF₆", "note": "Its own record lists a doubt. The value isn't for a plain product, since five of the gas's bonds have parted. A separate search gave no usable product with just one of the gas's bonds parted. Its path ends as 3 F (each on 1 Ta) + SF₃ (near the surface, with no covalent bond to it), where the SF₃ is held as a cation, with a Bader charge of +0.7. It's to the lowest product found, which has other fragments than the path's end. The path's own is -5.21 eV in r²SCAN+rVV10. The lowest product found in which five of the gas's bonds have parted is 2 F (each on 1 Ta) + 3 F (each on 3 Ta) + SF (on 3 Ta). DFT also met a lower product, in which more of the gas's bonds have parted, for a reaction energy of -22.50 eV in r²SCAN+rVV10.", "r²SCAN+rVV10": -16.32, "rev-vdW-DF2": -15.67, "RPBE": -14.11}, {"member": "XeF₂", "note": "Its own record lists a doubt. Its path ends as F (on 3 Ta) + XeF (on 3 Ta by its Xe, 3.1 Å away, as an anion with a Bader charge of -0.4). It's to the lowest product found, which is at another bond or site than the path. The path's own is -4.97 eV in r²SCAN+rVV10. The lowest product found with no other bond of the gas parted is F (on 3 Ta) + XeF (on 3 Ta by its Xe, 3.0 Å away, as an anion with a Bader charge of -0.5).", "r²SCAN+rVV10": -5.05, "rev-vdW-DF2": -4.42, "RPBE": -3.56}], "agreement": {"margin": 0.03, "all methods but RPBE": {"on_each_member's_sign": {"agree": 15, "disagree": 0}, "on_each_pair's_order": {"agree": 103, "disagree": 0, "too_close_to_tell": 2}}, "all methods": {"on_each_member's_sign": {"agree": 15, "disagree": 0}, "on_each_pair's_order": {"agree": 99, "disagree": 4, "too_close_to_tell": 2}}, "rev-vdW-DF2 against r²SCAN+rVV10": {"on_each_member's_sign": {"agree": 15, "disagree": 0}, "on_each_pair's_order": {"agree": 103, "disagree": 0, "too_close_to_tell": 2}, "mean_difference": 0.76, "mean_absolute_difference_as_percent_of_the_mean_size": 8.6, "mean_absolute_difference_in_changes_between_members_as_percent_of_their_mean_size": 5.9}, "RPBE against r²SCAN+rVV10": {"on_each_member's_sign": {"agree": 15, "disagree": 0}, "on_each_pair's_order": {"agree": 99, "disagree": 4, "too_close_to_tell": 2}, "mean_difference": 1.92, "mean_absolute_difference_as_percent_of_the_mean_size": 21.9, "mean_absolute_difference_in_changes_between_members_as_percent_of_their_mean_size": 12.8}}}, {"quantity": "the adsorption energy, in eV", "methods_and_checks": ["Plane-wave PAW DFT on slabs in the DFT code, with no zero-point terms. A learned potential proposed the structures, r²SCAN+rVV10 converged them, and any other method is a single point on those. This sort of step hasn't been checked against measurements. Where 17 saddles from the same search were set against experiments, mostly for small molecules on silicon and metals, r²SCAN+rVV10's energy from the gas was off by 0.38 eV on average (70% of their mean size), and too low in 16. In a related check of 14 measured bonds of H, O, Cl and I atoms to metals, r²SCAN+rVV10 overbound by a mean 12% (28% in the four with a halogen), where RPBE erred by 5%. RPBE has no dispersion term, so can put a state that dispersion binds, as it does a large adsorbed molecule, far too high. The methods' agreement is therefore also counted without it."], "members": [{"member": "CF₄", "note": "Its own record lists a doubt.", "r²SCAN+rVV10": -0.2, "rev-vdW-DF2": -0.12, "RPBE": 0.12}, {"member": "CHF₃", "note": "Its own record lists a doubt.", "r²SCAN+rVV10": -0.25, "rev-vdW-DF2": -0.12, "RPBE": 0.27}, {"member": "CH₃Cl", "note": "Its own record lists a doubt.", "r²SCAN+rVV10": -1.13, "rev-vdW-DF2": -0.95, "RPBE": -0.23}, {"member": "CH₃F", "note": "Its own record lists a doubt.", "r²SCAN+rVV10": -0.53, "rev-vdW-DF2": -0.38, "RPBE": 0.09}, {"member": "HF", "note": "Its own record lists a doubt.", "r²SCAN+rVV10": -0.47, "rev-vdW-DF2": -0.36, "RPBE": -0.05}, {"member": "NF₃", "note": "Its own record lists a doubt.", "r²SCAN+rVV10": -0.55, "rev-vdW-DF2": -0.39, "RPBE": 0.19}, {"member": "SF₆", "note": "Its own record lists a doubt.", "r²SCAN+rVV10": -0.24, "rev-vdW-DF2": -0.16, "RPBE": 0.16}], "agreement": {"margin": 0.03, "all methods but RPBE": {"on_each_member's_sign": {"agree": 7, "disagree": 0}, "on_each_pair's_order": {"agree": 16, "disagree": 0, "too_close_to_tell": 5}}, "all methods": {"on_each_member's_sign": {"agree": 2, "disagree": 5}, "on_each_pair's_order": {"agree": 12, "disagree": 5, "too_close_to_tell": 4}}, "rev-vdW-DF2 against r²SCAN+rVV10": {"on_each_member's_sign": {"agree": 7, "disagree": 0}, "on_each_pair's_order": {"agree": 16, "disagree": 0, "too_close_to_tell": 5}, "mean_difference": 0.127, "mean_absolute_difference_as_percent_of_the_mean_size": 26.4, "mean_absolute_difference_in_changes_between_members_as_percent_of_their_mean_size": 13.6}, "RPBE against r²SCAN+rVV10": {"on_each_member's_sign": {"agree": 2, "disagree": 5}, "on_each_pair's_order": {"agree": 12, "disagree": 5, "too_close_to_tell": 4}, "mean_difference": 0.56, "mean_absolute_difference_as_percent_of_the_mean_size": 116.3, "mean_absolute_difference_in_changes_between_members_as_percent_of_their_mean_size": 71.0}}}]}